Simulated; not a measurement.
{"formula": "C5H13N3O4S", "space_group": "P-1", "property": "spin–orbit splittings at the band edges", "method": {"name": "r²SCAN with spin–orbit coupling", "program": "dft", "known_error": "In our tests on 11 semiconductors with no atom heavier than tellurium, r²SCAN's split-off energies were typically 5% under the measured ones (in Carrier and Wei, arXiv:cond-mat/0403409), while its gaps are usually too narrow, and its spin splittings have had only one test against measurement (Sakano et al., arXiv:1205.3005)."}, "notes": ["The bands, and so the gap, were made self-consistent with spin–orbit coupling, with no atom moved.", "The crystal has an inversion, which with time reversal keeps every level twofold, so no band's spins are split.", "Coordinates of k are in the reciprocal axes of the conventional cell.", "The remaining notes are on the crystal's structure and ground state.", "In a crystal of molecules, the gap in r²SCAN+rVV10 was typically 35 to 45% narrower than by G₀W₀ in our tests."], "values": {"r²SCAN_gap_without_the_coupling_eV": 3.42, "r²SCAN_gap_with_the_coupling_eV": 3.42, "valence_top_at": "near k = (0.04, −0.13, 0.37)", "conduction_bottom_at": "near k = (0.5, 0.42, 0.58)", "valence_spin_splitting_meV": 0, "valence_spin_splitting_coefficient_α_eV_Å": 0, "conduction_spin_splitting_meV": 0, "conduction_spin_splitting_coefficient_α_eV_Å": 0}, "structure": {"cell": {"a": 6.592, "b": 6.662, "c": 11.487, "alpha": 76.13, "beta": 82.68, "gamma": 69.33}, "sites": [["C", "2i", 0.1397, 0.2563, 0.4059], ["C", "2i", 0.2377, -0.0036, 0.5906], ["C", "2i", 0.2377, 0.082, 0.3483], ["C", "2i", 0.3297, 0.871, 0.4166], ["C", "2i", 0.3393, 0.6804, 0.7957], ["H", "2i", 0.0718, 0.3328, 0.5745], ["H", "2i", 0.0883, 0.5331, 0.2131], ["H", "2i", 0.107, 0.2995, 0.9561], ["H", "2i", 0.2131, 0.6663, 0.1146], ["H", "2i", 0.1951, 0.364, 0.0575], ["H", "2i", 0.2469, 0.5962, 0.766], ["H", "2i", 0.2377, 0.1102, 0.2517], ["H", "2i", 0.3081, 0.973, 0.0743], ["H", "2i", 0.3319, 0.6512, 0.8935], ["H", "2i", 0.4198, 0.7311, 0.2715], ["H", "2i", 0.491, 0.5454, 0.4077], ["H", "2i", 0.5079, 0.6264, 0.7627], ["H", "2i", 0.5244, 0.7806, 0.0633], ["O", "2i", 0.0463, 0.4548, 0.3561], ["O", "2i", 0.1172, 0.5772, 0.125], ["O", "2i", 0.2282, 0.2486, 0.0105], ["O", "2i", 0.3776, 0.8139, 0.1026], ["N", "2i", 0.1452, 0.2044, 0.5298], ["N", "2i", 0.3306, 0.828, 0.5395], ["N", "2i", 0.4217, 0.7013, 0.3626], ["S", "2i", 0.2205, 0.9718, 0.7461]], "relaxed_in": "r²SCAN+rVV10", "starting_structure": "a measured one from the Crystallography Open Database"}, "ground_state": {"method": "r²SCAN+rVV10", "program": "dft", "energy_above_hull_meV_per_atom": 96, "magnetic_order": "none"}, "notes_on_the_results": {"notes": ["Without the coupling, neither edge is a threefold level that lies clear of the other bands, so no split-off energy is given.", "The remaining notes are on the crystal's structure and ground state.", "Its volume ends 8% smaller than in the measured structure from which it began. The calculation leaves out thermal and zero-point expansion."]}, "run_times": {"this_property": ["r²SCAN single point, 2 runs (52 atoms): 9 s (24 k-points) and 14 s (90 k-points) on 16 vCPUs (AMD EPYC).", "r²SCAN single point with band energies, 3 runs (52 atoms, 24 k-points): from 10 s (bands at 15 k-points) to 21 s (bands at 114 k-points) on 16 vCPUs (AMD EPYC), summing to 43 s.", "r²SCAN+SOC single point with band energies (52 atoms, 24 k-points, with a search for the band edges over many further k-points): 21 s on 16 vCPUs (AMD EPYC).", "Together these used 23 vCPU-minutes."]}}